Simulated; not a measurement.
{"formula": "Ca3EuBr8", "space_group": "R-3m", "property": "electric field gradients and quadrupole couplings", "method": {"name": "r²SCAN+rVV10", "program": "dft", "known_error": "In our tests on 74 crystals, none a known magnet or with a U, 83 quadrupole couplings lay typically 10% from the measured ones, but small ones can be far off, and in four salts with nearly degenerate d orbitals Fe's Mössbauer splittings were mostly 1.6 to 3 times too large."}, "notes": ["The gradients are for atoms at rest. Vzz is the tensor's principal value of largest size. A coupling is the size of eQVzz/h, for the isotope's tabulated quadrupole moment Q (Stone, IAEA, INDC(NDS)-0833, 2021). A site's number counts its element's sites in the structure's order.", "Spin–orbit coupling is left out, which can move the gradients at and beside Eu. In our tests it moved some heavy elements' by next to nothing, and Bi's in Bi₂Se₃ by over half.", "We haven't compared a gradient at Eu with measurement, so the known error doesn't cover it.", "The gradients are those of the magnetic state, whose order, uneven filling of the orbitals or slight distortion can give a site a gradient or an asymmetry that the structure's symmetry forbids. Where it makes a site's atoms differ, the largest is given. An NQR line leaves out the hyperfine field of that order, which would split it.", "The remaining notes are on the crystal's structure and ground state.", "r²SCAN can make the volume of a compound of divalent Eu 5% too small.", "r²SCAN puts europium's filled 4f states too high, so the real gap may be much wider than r²SCAN's.", "r²SCAN+rVV10 can choose the wrong magnetic order, or give one to a crystal that really has none."], "caution": "The crystal's structure or ground state is in some doubt; see the notes after the results.", "structure": {"cell": {"a": 4.275, "c": 74.897}, "sites": [["Ca", "3a", 0, 0, 0], ["Ca", "6c", 0, 0, 0.0826], ["Eu", "3b", 0, 0, 0.5], ["Br", "6c", 0, 0, 0.1891], ["Br", "6c", 0, 0, 0.2712], ["Br", "6c", 0, 0, 0.3538], ["Br", "6c", 0, 0, 0.4364]], "relaxed_in": "r²SCAN+rVV10", "starting_structure": "a calculated one, made by putting other elements into a structure from the Materials Project or the Crystallography Open Database and relaxing it with the learned potential PET-OMat"}, "values": {"sites": {"Ca1": {"Vzz_1e21_V_per_m2": 0.97, "asymmetry": 0.0, "isotope": "43Ca", "quadrupole_coupling_size_MHz": 0.954, "highest_NQR_line_MHz": 0.204}, "Ca2": {"Vzz_1e21_V_per_m2": 0.97, "asymmetry": 0.0, "isotope": "43Ca", "quadrupole_coupling_size_MHz": 0.954, "highest_NQR_line_MHz": 0.204}, "Eu": {"Vzz_1e21_V_per_m2": 1.28, "asymmetry": 0.0, "isotope": "151Eu", "quadrupole_coupling_size_MHz": 28.0, "highest_NQR_line_MHz": 8.41}, "Br1": {"Vzz_1e21_V_per_m2": -0.22, "asymmetry": 0.0, "Vzz_axis": "along c", "isotope": "79Br", "quadrupole_coupling_size_MHz": 1.63, "highest_NQR_line_MHz": 0.814}, "Br2": {"Vzz_1e21_V_per_m2": -3.33, "asymmetry": 0.0, "Vzz_axis": "along c", "isotope": "79Br", "quadrupole_coupling_size_MHz": 24.9, "highest_NQR_line_MHz": 12.4}, "Br3": {"Vzz_1e21_V_per_m2": -3.33, "asymmetry": 0.0, "Vzz_axis": "along c", "isotope": "79Br", "quadrupole_coupling_size_MHz": 24.9, "highest_NQR_line_MHz": 12.4}, "Br4": {"Vzz_1e21_V_per_m2": -3.18, "asymmetry": 0.0, "Vzz_axis": "along c", "isotope": "79Br", "quadrupole_coupling_size_MHz": 23.8, "highest_NQR_line_MHz": 11.9}}}, "ground_state": {"method": "r²SCAN+rVV10", "program": "dft", "energy_above_hull_meV_per_atom": 21, "magnetic_order": "ferromagnetic", "kind_of_order_is_decided_in_this_method": false}, "notes_on_the_results": {"notes": ["By Löwdin's projections, Br2's p orbital along the axis of Vzz holds 1.85 electrons, and the two across it 1.82 each on average; Br3's p orbital along the axis of Vzz holds 1.85 electrons, and the two across it 1.82 each on average; Br4's p orbital along the axis of Vzz holds 1.84 electrons, and the two across it 1.82 each on average. These counts move charge from anions to cations, so they compare only between sites with like neighbours, and to about 0.03 electron. In our tests an imbalance of under 0.2 electron followed the gradient poorly.", "The remaining notes are on the crystal's structure and ground state.", "The magnetic order is undecided, since the lowest states are too close to rank with confidence."]}, "run_times": {"this_property": ["r²SCAN+rVV10 single point with electric field gradients (12 atoms, 200 k-points, spin-polarised): 36 s on 16 vCPUs (Intel Xeon).", "r²SCAN+rVV10 single point (12 atoms, 200 k-points, spin-polarised): 43 s on 16 vCPUs (Intel Xeon).", "Together these used 21 vCPU-minutes."]}}